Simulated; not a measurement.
{"formula": "Sc8Ag2Zn", "space_group": "C2/m", "property": "electric field gradients and quadrupole couplings", "method": {"name": "r²SCAN", "program": "dft", "known_error": "In our tests on 74 crystals, 83 quadrupole couplings of various elements lay typically 10% from the measured ones, and within 25% four times in five, though small ones can be far off."}, "notes": ["The gradients are for atoms at rest. Vzz is the tensor's principal value of largest size. A coupling is the size of eQVzz/h, for the isotope's tabulated quadrupole moment Q (Stone, IAEA, INDC(NDS)-0833, 2021). A site's number counts its element's sites in the structure's order."], "caution": "Some of these results are doubtful; see the notes after them.", "values": {"sites": {"Sc1": {"Vzz_1e21_V_per_m2": -1.05, "asymmetry": 0.37, "Vzz_axis": "at 16° to its shortest bond (to Zn)", "isotope": "45Sc", "quadrupole_coupling_size_MHz": 5.56, "highest_NQR_line_MHz": 1.18}, "Sc2": {"Vzz_1e21_V_per_m2": -1.26, "asymmetry": 0.22, "Vzz_axis": "towards a neighbouring Zn", "isotope": "45Sc", "quadrupole_coupling_size_MHz": 6.68, "highest_NQR_line_MHz": 1.42}, "Sc3": {"Vzz_1e21_V_per_m2": 1.14, "asymmetry": 0.57, "Vzz_axis": "along b", "isotope": "45Sc", "quadrupole_coupling_size_MHz": 6.05, "highest_NQR_line_MHz": 1.25}, "Sc4": {"Vzz_1e21_V_per_m2": -1.38, "asymmetry": 0.1, "Vzz_axis": "towards a neighbouring Ag", "isotope": "45Sc", "quadrupole_coupling_size_MHz": 7.34, "highest_NQR_line_MHz": 1.57}, "Ag": {"Vzz_1e21_V_per_m2": -9.87, "asymmetry": 0.43}, "Zn": {"Vzz_1e21_V_per_m2": -0.84, "asymmetry": 0.69, "isotope": "67Zn", "quadrupole_coupling_size_MHz": 2.48, "highest_NQR_line_MHz": 0.69}}}, "structure": {"cell": {"a": 16.299, "b": 4.852, "c": 6.467, "beta": 108.69}, "sites": [["Sc", "4i", 0.0961, 0, 0.4527], ["Sc", "4i", 0.1664, 0, 0.9674], ["Sc", "4i", 0.3056, 0, 0.7047], ["Sc", "4i", 0.4729, 0, 0.2137], ["Ag", "4i", 0.3177, 0, 0.2958], ["Zn", "2a", 0, 0, 0]], "relaxed_in": "r²SCAN", "starting_structure": "a calculated one from the Alexandria database"}, "ground_state": {"method": "r²SCAN", "program": "dft", "energy_above_hull_meV_per_atom": 26, "magnetic_order": "none", "kind_of_order_is_decided_in_this_method": false}, "notes_on_the_results": {"notes": ["At Ag and Zn, a coarser mesh of k-points may change the gradient by up to a quarter, or by 0.04 × 10²¹ V/m² where it is small.", "The remaining notes are on the crystal's structure and ground state.", "The magnetic order is undecided, since the lowest states are too close to rank with confidence."]}, "run_times": {"this_property": ["r²SCAN single point with electric field gradients, 2 runs (11 atoms): 12 s (384 k-points) and 28 s (972 k-points) on 16 vCPUs (AMD EPYC)."]}}